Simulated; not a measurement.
{"formula": "MnInPaO6", "space_group": "P312", "property": "effective masses", "method": {"name": "r²SCAN+U without spin–orbit coupling or phonons, as the bare bands' conductivity masses, averaged over each edge's carriers at 300 K", "program": "The DFT code and BoltzTraP2 26.3.1", "known_error": "We have no test on magnets or on bands as narrow as its electrons', whose masses depend strongly on the functional and the U, and whose real carriers often hop as small polarons."}, "notes": ["A carrier's mass is the harmonic mean over directions.", "The distance to the next band is the least at one k-point, among the states within 0.1 eV of the edge.", "The moments are held in their order, which a real crystal may have lost at 300 K. Another order, even of nearly the same energy, can halve or double a heavy mass.", "These masses can depend strongly on the U, and with the same U two codes differed by a quarter in one of our tests. Real carriers in such a crystal may hop as small polarons, which are left out.", "In reality an actinide's 5f bands are much changed by spin–orbit coupling and by correlation, which are left out, so the figures for any edge that is made of them are only a rough guide.", "The remaining notes are on the crystal's structure and ground state.", "Few compounds of Pa have been made, so a missing competing phase is likelier than usual.", "In our tests on oxides, the gap in r²SCAN with a U missed measured ones by 0.5 eV on average, and was about as often too wide as too narrow.", "With spin–orbit coupling a gap in r²SCAN+U is usually too narrow, so it needn't be nearer the real one than the gap without.", "r²SCAN+U can choose the wrong magnetic order, or give one to a crystal that really has none."], "structure": {"cell": {"a": 5.189, "c": 4.745}, "sites": [["Mn", "1a", 0, 0, 0], ["In", "1c", "1/3", "2/3", 0], ["Pa", "1f", "2/3", "1/3", 0.5], ["O", "6l", 0.3067, 0.0069, 0.7691]], "relaxed_in": "r²SCAN+U (U = 1.7 eV on Mn)", "starting_structure": "a calculated one from the Alexandria database"}, "values": {"electron_mass_mₑ": 11, "electron_masses_by_direction_mₑ": {"in the ab plane": 7.8, "along c": 44}, "electron_density_of_states_mass_mₑ": 9.9, "effective_density_of_conduction_states_at_300_K_per_cm3": 7.9e+20, "distance_to_the_next_conduction_band_of_its_spin_eV": 0.01, "hole_mass_mₑ": 2.6, "hole_masses_by_direction_mₑ": {"in the ab plane": 3.4, "along c": 1.7}, "hole_density_of_states_mass_mₑ": 6.5, "effective_density_of_valence_states_at_300_K_per_cm3": 4.1e+20, "distance_to_the_next_valence_band_of_its_spin_eV": 0.12}, "ground_state": {"method": "r²SCAN+U", "program": "dft", "energy_above_hull_meV_per_atom": 69, "magnetic_order": "antiferromagnetic"}, "notes_on_the_results": {"notes": ["The magnetic cell is twice as large as the crystal's primitive cell. That folds the bands, so the next band can be the same one, brought from another wavevector."]}, "run_times": {"this_property": ["r²SCAN+U single point with band energies, 6 runs (18 atoms, 196 k-points, spin-polarised): from 20 s (bands at 1 k-point) to 2.3 min (bands at 320 k-points) on 16 vCPUs, summing to 5.8 min.", "BoltzTraP2, band interpolation and Boltzmann transport (18 atoms, 14 bands, 277 irreducible k-points): 10 s on 4 vCPUs (AMD EPYC).", "Together these used 94 vCPU-minutes."]}}